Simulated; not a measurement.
{"formula": "K3NbSe4", "space_group": "Pnma", "property": "point defect", "of": {"defect": "W on Nb's site"}, "method": {"name": "r²SCAN+rVV10 supercell at one k-point, searched from several starting structures in PBEsol, corrected for its size, and set against HSE06's band edges", "program": "VASP 6.6.1, with our DFT code for the band edges and the permittivity, and pydefect 0.10.1 for the correction"}, "notes": ["Charges from +1 to −1 were calculated, in a supercell of 64 atoms whose images lie 13.6 Å apart. There, at one mean-value k-point, away from Γ, VASP relaxed eleven defect structures with PBEsol, and then, with r²SCAN+rVV10, the best at each charge that the defect held. A relaxation stops, often at its first step in the second functional, once it is predicted to gain under 4 meV more in the first or 8 meV in the second, and that gain is counted. One that runs out of steps may have up to 50 meV left. The size correction (after Kumagai and Oba) uses a static permittivity of 6.9 to 10.8 by axis.", "Where W has a partly filled d or f shell, its levels are less sure, since r²SCAN misplaces such a shell.", "Spin–orbit coupling is left out, though it is strong in the 5d shell of W, so any level or spin that involves that shell is less sure.", "The remaining notes are on the crystal's structure and ground state.", "The gap in r²SCAN+rVV10 is typically 20 to 30% too narrow, by our tests."], "caution": "Some of these results are doubtful; see the notes after them.", "structure": {"cell": {"a": 9.597, "b": 11.005, "c": 9.659}, "sites": [["K", "4c", 0.1298, 0.25, 0.0886], ["K", "8d", 0.0562, 0.5457, 0.2923], ["Nb", "4c", 0.2122, 0.25, 0.5156], ["Se", "4c", 0.19, 0.25, 0.7624], ["Se", "4c", 0.4824, 0.25, 0.0848], ["Se", "8d", 0.1657, 0.5698, 0.9479]], "relaxed_in": "r²SCAN+rVV10", "starting_structure": "a calculated one from the Materials Project"}, "values": {"host_band_gap_eV": 2.66, "stable_charges": [1, 0, -1], "transition_levels": [{"charges": "+1/0", "above_valence_band_eV": 1.65, "below_conduction_band_eV": 1.01}, {"charges": "0/-1", "above_valence_band_eV": 2.4, "below_conduction_band_eV": 0.25}], "formation_energy_with_fermi_level_at_valence_band_top_eV": {"+1": -1.64, "0": 0.01, "-1": 2.42}, "formation_energy_with_fermi_level_in_mid_gap_eV": -0.31, "growth_for_these_energies": {"favours_the_defect": "most", "chemical_potentials_from_elements_at_0_K_eV": {"W": -0.04, "Nb": -2.46}, "in_equilibrium_with": ["solid K₂Se from the Materials Project", "solid WSe₂ from the Materials Project", "solid K₂WSe₄ from the Materials Project"]}, "unpaired_electrons": {"+1": 0, "0": 1, "-1": 2}, "capture_of_a_carrier": {"charge_before": 0, "captures": "hole", "zero_phonon_line_eV": 1.65, "relaxation_energy_eV": 0.31, "mean_phonon_energy_meV": 26, "huang_rhys_factor": 11.7, "classical_barrier_to_nonradiative_capture_eV": 1.47, "emission_peak_if_radiative_eV": 1.34, "emission_width_at_300_K_eV": 0.31}}, "ground_state": {"method": "r²SCAN+rVV10", "program": "our DFT code", "energy_above_hull_meV_per_atom": 0, "magnetic_order": "none"}, "notes_on_the_results": {"notes": ["Aligned by the mean electrostatic potential, HSE06's valence-band top lies 0.25 eV below r²SCAN+rVV10's, and its conduction-band bottom 0.29 eV above r²SCAN+rVV10's, whose gap is 2.12 eV with the supercell's settings. Unless it is said below, a deep level stays put while those edges move, so its depth changes by that edge's shift.", "At a charge of +1, it has 4 Se at 2.32 Å, where Nb had 4 Se at 2.40 Å. At a charge of 0, with one unpaired electron and 81% of the atoms' spin on one W, it has 4 Se at 2.35 Å, where Nb had 4 Se at 2.40 Å. At a charge of −1, with two unpaired electrons and 70% of the atoms' spin on one W, it has 4 Se at 2.39 Å, where Nb had 4 Se at 2.40 Å.", "At a charge of 0 the defect can capture a hole from the valence-band top, which frees 1.65 eV. The atoms then move, by 2.1 amu^½ Å in mass-weighted distance, and give 0.31 eV to phonons, so the emission peaks at 1.34 eV. Of that relaxation, 0.17 eV is the correction for the cell's size, mostly for the ions' polarisation beyond it. The motion and its forces are only those within the cell. By the forces that set off that motion, the phonons' mean energy is 26 meV, and so the Huang–Rhys factor is 12. That makes the band 0.21 eV wide at half its height in the cold, and 0.31 eV at 300 K. The two states' parabolas cross 1.5 eV up, which is the classical barrier to capture without light. Any error in HSE06's gap passes into these energies. Stiff modes rule the phonons' mean energy, so the Huang–Rhys factor is a lower bound. This isn't the light of a transition within W's own d or f shells, which wasn't calculated. In our tests in GaN, this method's emission peaks were 0.15 to 0.9 eV too low.", "With the Fermi level less than 1.64 eV above the valence-band top, or less than 0.24 eV below the conduction-band bottom, its energy is below zero, so it would form until it had pushed the Fermi level back.", "The level (0/−1) lies inside r²SCAN's own conduction band, and would leave the gap if it moved with that edge to HSE06's. Each charge's spin was chosen at a k-point that splits degenerate levels, and in PBEsol unless another came close there, so a higher one may be the true one. Only the nearest neighbours are listed, so longer bonds may be left out. HSE06 often makes so wide a gap too narrow, by a few tenths of an eV or, in the widest, by over 2 eV, so levels may lie further from one edge or both than is given, and one just inside the true gap may be missed. The edges' error also passes into the formation energies of charged states, and of those with a shallow or localised carrier."], "on_the_method": {"known_error": "Twenty donors' levels were 0.15 eV from measured ones on average, but the seven deeper than 0.1 eV were 0.4 off and the worst 1.4; formation energies were 0.5 eV off for Schottky and Frenkel pairs, nearly all in halides, and a like calculation of neutral oxygen vacancies was 0.8 eV off."}}, "run_times": {"this_property": ["Our DFT code, r²SCAN single point (32 atoms, 8 k-points): 24 s on 4 vCPUs (AMD EPYC).", "Our DFT code, r²SCAN single point (32 atoms, 36 k-points): 13 s on 16 vCPUs (AMD EPYC).", "Our DFT code, r²SCAN single point with band energies, 2 runs (32 atoms): 9 s (3×3×3 k-mesh, bands at 4 k-points) and 27 s (8 k-points, bands at 46 k-points) on 16 vCPUs (AMD EPYC).", "Our DFT code, r²SCAN single point with band energies (32 atoms, 8 k-points, bands at 4 k-points): 27 s on 4 vCPUs (AMD EPYC).", "Our DFT code, HSE06 single point (32 atoms, 4 k-points): 3.0 min on 32 vCPUs (Intel Xeon).", "Our DFT code, r²SCAN DFPT Γ-point phonons, permittivity and Born charges with their ground state (32 atoms, 3×3×3 k-mesh, further k-points of its own for the field's response): 7.2 min on 16 vCPUs (Intel Xeon).", "pydefect, finite-size charge corrections, 13 runs: 1 to 3 s each on 4 vCPUs (AMD EPYC), summing to 35 s.", "Its runs, timed or not, include those on the perfect crystal, and any on an element, but not those behind its hull of competing phases."]}}